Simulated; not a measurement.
{"material": "amorphous SiO₂/largely crystalline HfO₂ with an oxide layer of 50% Nb and 50% Y", "family": "dipole layers between amorphous silica and largely crystalline hafnia", "design": {"dopant": "Nb", "codopant": "Y", "share": 50}, "added_cations_1e14_per_cm2": {"Nb": 3.63, "Y": 3.63}, "method": "Learned potentials made this structure. NEP89 quenched the two films, and PET-MAD relaxed them, and then, with every mass set to 25 u, melted the middle of the stack at 5000 K, held it at 3200 K for 4.5 ps, cooled it to 1400 K in 9 ps and then to 100 K, and relaxed it. r²SCAN at 500 eV (PAW, Γ point, dipole correction) then relaxed it for up to 12 steps, towards 0.12 eV/Å. Atoms tagged 0 stayed where the potentials put them, and those tagged 2 moved as one body. The undoped stacks' and crystalline oxides' values were calculated beforehand in the DFT code, with the same PAW files. A threshold shift is the vacuum step of a blank, which is the same stack with a layer of HfO₂, less this stack's.", "check_against_measurements": "This method missed its check: for six elements, differences between mean shifts were 0.32 V off, where 0.25 was allowed and predicting no change gives 0.44. That supports a large change's direction, and not its size. The other quantities are unchecked. No measured shift was compared for Nb. Measured with Y alone, in other stacks: −0.14 V for 0.1 nm of its oxide, and −0.22 V for 0.7 nm (Zheng et al., IEEE Transactions on Electron Devices, 2022).", "limits": "There is no silicon channel, gate metal or fixed charge, and the layer was put at the interface by hand. The potentials have no explicit long-range electrostatics. PET-MAD's energies favour large dipoles more than r²SCAN's do, so it probably exaggerates differences between layers. The slab's free faces can set its gap. The melt's height is fixed by an assumed volume for each oxide, which the added thickness mostly repeats.", "note": "This is one small glass. Its step scatters from glass to glass by 0.6 to 1.2 V, depending on the layer, so only the mean of many is a prediction. A state's shares are as the DFT code divides it among the atoms, and another division would give other shares.", "zero_of_the_shifts": "The blank only adds HfO₂ to HfO₂, which should shift nothing, yet its vacuum step lies 0.26 ± 0.05 V from that of the stack with no layer, for an unknown cause. So the zero of these shifts is unsure by about that much, and those from the blank were mostly more negative than the measured ones. This layer's mean shift is negative from the blank and positive from the stack with no layer, so the calculation doesn't show which way it moves a threshold.", "threshold_shift_of_all_cells_V": {"mean": -0.158, "standard_error": 0.061, "cells": 126, "mean_from_the_stack_with_no_layer": 0.104}, "r2SCAN": {"vacuum_step_hafnia_less_silica_eV": -2.269, "slab_gap_eV": 3.707, "highest_filled_state_shares": {"O": 0.95, "Si": 0.04, "Hf": 0.0, "Nb": 0.0, "Y": 0.01}, "lowest_empty_state_shares": {"O": 0.4, "Si": 0.0, "Hf": 0.59, "Nb": 0.01, "Y": 0.0}, "threshold_shift_V": 1.722, "largest_force_left_eV_per_angstrom": 0.09, "dopants": {"Nb": {"effective_coordination_number": 4.08, "oxygen_bond_angstrom": 1.879, "share_of_its_oxygens_on_Si": 0.35, "share_of_its_oxygens_on_Hf": 0.29}, "Y": {"effective_coordination_number": 5.11, "oxygen_bond_angstrom": 2.25, "share_of_its_oxygens_on_Si": 0.39, "share_of_its_oxygens_on_Hf": 0.33}}, "Si_O_Si_bridges": 38, "oxygens_on_one_Si": 20, "O_O_bonds": 0}, "structure_from_the_learned_potentials": {"cell_angstrom": [10.5, 10.5, 30.0], "elements": "O O Si Si O O O O O Si O O O Si Si Si O O Si O Si O O Si O Si O Si O O O O O O O Si Si O Si O Si Si Si O O O Si Si O Si O O O O Si O O Si O O O O O O Si O O O O O Si O Hf O O O O Hf Hf Hf O O O O O Hf O Hf O Hf O O O O Hf Hf O O Hf O O O Hf Hf Hf O O O O Hf O O Hf O O Hf Hf O O O O O O O O Hf O Hf O O O O Hf O O O Hf Hf O Hf O O Hf O O O O O Nb Y O Nb O Y O Nb O O Y O O Y O O Nb O O O", "tags": "010111000101001111101011001110110110000000100001010000011011101101010011221212221111212121112222121211121222112221121122122111121112122122211212111111111111111111111111", "positions_angstrom": [[4.548, 9.423, 6.489], [9.897, 3.616, 9.453], [1.286, 8.733, 9.098], [0.749, 2.709, 9.829], [0.979, 2.077, 16.265], [4.5, 9.615, 10.53], [8.358, 1.677, 8.659], [8.595, 7.397, 7.952], [8.01, 4.345, 7.764], [4.368, 6.029, 10.45], [7.079, 8.586, 5.999], [0.353, 2.431, 11.351], [4.397, 6.359, 8.876], [4.321, 5.8, 7.379], [5.623, 0.124, 11.142], [3.192, 8.84, 11.125], [8.899, 8.57, 10.295], [6.172, 5.962, 14.108], [9.762, 10.22, 14.059], [0.946, 1.65, 8.641], [9.351, 7.261, 9.409], [2.76, 8.645, 8.41], [6.091, 1.217, 10.013], [2.422, 3.854, 19.601], [8.089, 6.135, 5.773], [7.242, 4.876, 6.42], [1.868, 7.763, 14.253], [3.402, 3.047, 9.949], [3.362, 7.198, 11.037], [6.336, 0.711, 5.517], [6.946, 9.788, 11.5], [5.958, 1.449, 14.921], [6.229, 2.314, 7.557], [7.706, 4.883, 12.533], [3.125, 2.198, 11.266], [0.662, 1.818, 7.03], [0.393, 9.435, 6.423], [3.767, 2.085, 8.491], [6.037, 2.273, 5.959], [2.039, 2.406, 6.454], [8.977, 3.139, 8.228], [6.831, 1.205, 8.557], [10.326, 1.823, 17.325], [0.237, 0.528, 6.124], [6.647, 10.227, 7.936], [4.456, 2.57, 5.818], [3.451, 2.866, 7.074], [8.211, 8.843, 11.725], [1.895, 8.942, 5.982], [4.725, 0.894, 14.082], [9.952, 2.892, 6.945], [6.951, 3.549, 5.447], [3.434, 4.455, 7.356], [9.718, 8.455, 5.83], [8.378, 7.651, 6.365], [4.239, 4.396, 10.428], [1.951, 3.758, 9.593], [3.227, 8.516, 6.836], [0.832, 0.209, 13.836], [3.413, 1.839, 14.36], [3.054, 9.401, 12.616], [3.613, 6.975, 6.509], [7.682, 7.52, 12.522], [5.692, 6.259, 11.37], [6.135, 9.835, 6.439], [8.947, 5.989, 10.247], [0.512, 7.299, 9.275], [9.296, 9.553, 12.676], [0.296, 9.447, 8.036], [5.799, 5.492, 6.813], [6.744, 6.219, 12.566], [1.735, 9.316, 10.523], [1.554, 0.099, 23.023], [5.389, 8.853, 22.544], [1.186, 7.196, 20.933], [0.186, 0.103, 24.496], [1.043, 9.328, 18.688], [9.391, 1.849, 24.123], [1.554, 7.099, 23.022], [9.391, 8.847, 24.126], [3.668, 0.926, 17.127], [8.98, 8.611, 18.222], [3.712, 1.216, 20.131], [9.25, 7.274, 20.406], [5.434, 7.102, 24.502], [7.773, 6.98, 18.923], [8.246, 0.099, 24.551], [5.245, 5.43, 20.493], [2.666, 1.849, 22.739], [10.498, 5.574, 20.347], [1.58, 5.179, 19.218], [6.566, 3.598, 20.906], [0.187, 7.102, 24.496], [8.246, 3.6, 24.55], [4.138, 8.848, 24.127], [6.803, 7.099, 23.028], [4.462, 7.333, 16.212], [0.139, 5.355, 22.539], [2.569, 0.477, 18.728], [7.914, 1.849, 22.74], [4.554, 4.36, 16.437], [1.248, 0.123, 20.931], [7.951, 3.724, 19.027], [1.554, 3.599, 23.022], [5.1, 8.662, 20.371], [8.245, 7.098, 24.553], [5.434, 0.101, 24.5], [7.915, 5.35, 22.739], [1.444, 3.294, 20.838], [5.49, 1.87, 20.43], [7.917, 8.848, 22.74], [5.435, 3.601, 24.502], [4.138, 5.348, 24.128], [6.76, 0.006, 16.966], [9.334, 3.466, 20.43], [4.139, 1.848, 24.129], [7.756, 10.302, 18.72], [6.621, 7.108, 20.827], [0.14, 8.853, 22.539], [5.388, 5.354, 22.544], [4.086, 6.986, 20.325], [0.186, 3.6, 24.494], [2.994, 3.6, 24.55], [6.352, 0.048, 20.75], [6.96, 1.864, 18.9], [10.368, 1.699, 20.561], [9.17, 0.082, 20.236], [6.803, 0.098, 23.028], [3.942, 3.944, 20.221], [6.521, 5.223, 18.957], [7.314, 3.593, 15.74], [2.994, 0.099, 24.55], [3.019, 2.84, 16.272], [0.139, 1.854, 22.537], [2.667, 8.849, 22.736], [2.63, 2.951, 18.285], [9.39, 5.349, 24.124], [6.802, 3.6, 23.028], [5.388, 1.854, 22.544], [7.623, 1.539, 15.956], [6.44, 8.688, 18.812], [2.993, 7.099, 24.549], [0.08, 8.854, 20.393], [2.666, 5.349, 22.738], [9.307, 0.513, 17.211], [0.565, 7.061, 16.764], [9.108, 2.911, 17.486], [5.152, 0.799, 12.532], [8.297, 4.484, 14.414], [1.8, 2.821, 13.014], [4.241, 9.948, 14.771], [5.546, 5.91, 15.994], [9.301, 5.859, 14.966], [4.81, 9.467, 16.909], [1.009, 4.938, 12.675], [0.156, 8.751, 16.95], [7.007, 6.543, 16.928], [2.161, 4.082, 14.995], [0.992, 5.832, 14.683], [0.631, 1.543, 18.732], [9.836, 9.087, 15.233], [9.749, 4.53, 11.558], [9.566, 3.412, 13.749], [3.872, 9.394, 18.932], [2.282, 9.485, 14.352], [1.843, 9.58, 16.282], [8.751, 0.885, 14.516], [9.109, 5.423, 18.791]]}, "structure_after_r2SCAN": {"cell_angstrom": [10.5, 10.5, 30.0], "elements": "O O Si Si O O O O O Si O O O Si Si Si O O Si O Si O O Si O Si O Si O O O O O O O Si Si O Si O Si Si Si O O O Si Si O Si O O O O Si O O Si O O O O O O Si O O O O O Si O Hf O O O O Hf Hf Hf O O O O O Hf O Hf O Hf O O O O Hf Hf O O Hf O O O Hf Hf Hf O O O O Hf O O Hf O O Hf Hf O O O O O O O O Hf O Hf O O O O Hf O O O Hf Hf O Hf O O Hf O O O O O Nb Y O Nb O Y O Nb O O Y O O Y O O Nb O O O", "tags": "010111000101001111101011001110110110000000100001010000011011101101010011221212221111212121112222121211121222112221121122122111121112122122211212111111111111111111111111", "positions_angstrom": [[4.548, 9.423, 6.489], [9.897, 3.586, 9.468], [1.286, 8.733, 9.098], [0.747, 2.679, 9.839], [1.249, 1.795, 16.222], [4.56, 9.56, 10.466], [8.358, 1.677, 8.659], [8.595, 7.397, 7.952], [8.01, 4.345, 7.764], [4.392, 5.982, 10.439], [7.079, 8.586, 5.999], [0.382, 2.366, 11.359], [4.397, 6.359, 8.876], [4.321, 5.8, 7.379], [5.679, 0.059, 11.105], [3.249, 8.795, 11.07], [8.93, 8.525, 10.311], [6.301, 5.799, 14.127], [9.938, 10.06, 14.065], [0.946, 1.65, 8.641], [9.36, 7.23, 9.402], [2.76, 8.645, 8.41], [6.116, 1.196, 10.017], [2.729, 3.664, 19.561], [8.089, 6.135, 5.773], [7.242, 4.876, 6.42], [2.073, 7.591, 14.189], [3.416, 3.012, 9.942], [3.388, 7.152, 11.026], [6.336, 0.711, 5.517], [6.996, 9.73, 11.493], [6.167, 1.296, 14.873], [6.229, 2.314, 7.557], [7.794, 4.805, 12.503], [3.183, 2.153, 11.261], [0.662, 1.818, 7.03], [0.393, 9.435, 6.423], [3.767, 2.085, 8.491], [6.037, 2.273, 5.959], [2.039, 2.406, 6.454], [8.977, 3.139, 8.228], [6.831, 1.205, 8.557], [10.596, 1.614, 17.291], [0.237, 0.528, 6.124], [6.647, 10.227, 7.936], [4.456, 2.57, 5.818], [3.451, 2.866, 7.074], [8.243, 8.77, 11.739], [1.895, 8.942, 5.982], [4.897, 0.758, 14.06], [9.952, 2.892, 6.945], [6.951, 3.549, 5.447], [3.434, 4.455, 7.356], [9.718, 8.455, 5.83], [8.378, 7.651, 6.365], [4.268, 4.356, 10.382], [1.953, 3.729, 9.638], [3.227, 8.516, 6.836], [0.999, 0.032, 13.791], [3.589, 1.693, 14.354], [3.193, 9.341, 12.573], [3.613, 6.975, 6.509], [7.686, 7.452, 12.528], [5.698, 6.162, 11.41], [6.135, 9.835, 6.439], [8.992, 5.949, 10.249], [0.512, 7.299, 9.275], [9.338, 9.427, 12.719], [0.296, 9.447, 8.036], [5.799, 5.492, 6.813], [6.805, 6.112, 12.557], [1.772, 9.291, 10.528], [1.906, -0.11, 22.986], [5.741, 8.644, 22.507], [1.522, 6.986, 20.902], [0.538, -0.106, 24.459], [1.342, 9.129, 18.656], [9.744, 1.64, 24.087], [1.906, 6.89, 22.985], [9.744, 8.639, 24.089], [3.928, 0.733, 17.094], [9.274, 8.407, 18.158], [4.065, 1.061, 20.085], [9.589, 7.083, 20.344], [5.786, 6.893, 24.465], [8.078, 6.782, 18.862], [8.598, -0.11, 24.515], [5.587, 5.229, 20.455], [3.018, 1.64, 22.703], [10.818, 5.374, 20.305], [1.885, 4.986, 19.17], [6.901, 3.402, 20.873], [0.539, 6.893, 24.46], [8.598, 3.391, 24.514], [4.491, 8.639, 24.09], [7.155, 6.89, 22.991], [4.613, 7.154, 16.208], [0.491, 5.146, 22.502], [2.874, 0.303, 18.713], [8.266, 1.641, 22.703], [4.718, 4.193, 16.438], [1.592, -0.069, 20.89], [8.284, 3.537, 18.965], [1.906, 3.39, 22.986], [5.434, 8.473, 20.328], [8.598, 6.89, 24.516], [5.787, -0.108, 24.464], [8.267, 5.141, 22.702], [1.774, 3.102, 20.809], [5.85, 1.663, 20.391], [8.269, 8.64, 22.703], [5.787, 3.392, 24.465], [4.49, 5.14, 24.091], [6.995, -0.154, 16.956], [9.661, 3.257, 20.376], [4.491, 1.639, 24.092], [8.074, 10.098, 18.661], [6.969, 6.894, 20.794], [0.492, 8.645, 22.503], [5.74, 5.145, 22.508], [4.445, 6.795, 20.276], [0.538, 3.392, 24.458], [3.346, 3.391, 24.514], [6.695, -0.151, 20.726], [7.299, 1.675, 18.849], [10.668, 1.485, 20.531], [9.491, -0.136, 20.213], [7.156, -0.111, 22.992], [4.25, 3.79, 20.153], [6.844, 5.011, 18.909], [7.484, 3.485, 15.83], [3.346, -0.11, 24.514], [3.217, 2.664, 16.226], [0.491, 1.645, 22.501], [3.02, 8.641, 22.699], [2.888, 2.734, 18.264], [9.742, 5.14, 24.088], [7.155, 3.391, 22.991], [5.74, 1.646, 22.507], [7.802, 1.415, 15.954], [6.765, 8.489, 18.79], [3.345, 6.89, 24.513], [0.42, 8.646, 20.362], [3.018, 5.141, 22.701], [9.547, 0.336, 17.224], [0.84, 6.86, 16.749], [9.443, 2.763, 17.431], [5.229, 0.737, 12.495], [8.364, 4.413, 14.427], [1.88, 2.66, 13.005], [4.446, 9.791, 14.717], [5.705, 5.743, 16.02], [9.434, 5.767, 14.908], [5.054, 9.295, 16.844], [1.124, 4.774, 12.694], [0.45, 8.557, 16.919], [7.192, 6.409, 16.903], [2.284, 3.904, 15.012], [1.142, 5.667, 14.674], [0.901, 1.329, 18.699], [10.09, 8.918, 15.226], [9.835, 4.5, 11.566], [9.576, 3.302, 13.752], [4.194, 9.23, 18.915], [2.465, 9.316, 14.315], [2.125, 9.377, 16.26], [8.988, 0.751, 14.576], [9.428, 5.233, 18.748]]}, "run_times": ["melt and quench of 2 cells with the learned potential PET-MAD, 64 runs (168 atoms): 2,430 to 6,181 s each on 4 vCPUs (AMD EPYC, Intel Xeon).", "r²SCAN relaxation, 128 runs (168 atoms): 105 to 1,023 s each on 16 vCPUs (AMD EPYC, Intel Xeon).", "HSE06 single point, 4 runs (168 atoms): 433 to 1,474 s each on 16 vCPUs (AMD EPYC, Intel Xeon)."]}